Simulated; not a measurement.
{"material": "amorphous SiO₂/largely crystalline HfO₂ with an oxide layer of 75% U and 25% Te", "family": "dipole layers between amorphous silica and largely crystalline hafnia", "design": {"dopant": "Te", "codopant": "U", "share": 75}, "added_cations_1e14_per_cm2": {"Te": 1.81, "U": 5.44}, "method": "Learned potentials made this structure. NEP89 quenched the two films, and PET-MAD relaxed them, and then, with every mass set to 25 u, melted the middle of the stack at 5000 K, held it at 3200 K for 4.5 ps, cooled it to 1400 K in 9 ps and then to 100 K, and relaxed it. r²SCAN at 500 eV (PAW, Γ point, dipole correction) then relaxed it for up to 12 steps, towards 0.12 eV/Å. Atoms tagged 0 stayed where the potentials put them, and those tagged 2 moved as one body. The undoped stacks' and crystalline oxides' values were calculated beforehand in the DFT code, with the same PAW files. A threshold shift is the vacuum step of a blank, which is the same stack with a layer of HfO₂, less this stack's.", "check_against_measurements": "This method missed its check: for six elements, differences between mean shifts were 0.32 V off, where 0.25 was allowed and predicting no change gives 0.44. That supports a large change's direction, and not its size. The other quantities are unchecked. No measured shift was compared for Te. No measured shift was compared for U.", "limits": "There is no silicon channel, gate metal or fixed charge, and the layer was put at the interface by hand. The potentials have no explicit long-range electrostatics. PET-MAD's energies favour large dipoles more than r²SCAN's do, so it probably exaggerates differences between layers. The slab's free faces can set its gap. The melt's height is fixed by an assumed volume for each oxide, which the added thickness mostly repeats.", "note": "This is one small glass. Its step scatters from glass to glass by 0.6 to 1.2 V, depending on the layer, so only the mean of many is a prediction. A state's shares are as the DFT code divides it among the atoms, and another division would give other shares.", "zero_of_the_shifts": "The blank only adds HfO₂ to HfO₂, which should shift nothing, yet its vacuum step lies 0.26 ± 0.05 V from that of the stack with no layer, for an unknown cause. So the zero of these shifts is unsure by about that much, and those from the blank were mostly more negative than the measured ones.", "threshold_shift_of_all_cells_V": {"mean": -0.305, "standard_error": 0.071, "cells": 121, "mean_from_the_stack_with_no_layer": -0.029}, "r2SCAN": {"vacuum_step_hafnia_less_silica_eV": 0.216, "slab_gap_eV": 1.278, "highest_filled_state_shares": {"O": 0.93, "Si": 0.0, "Hf": 0.06, "Te": 0.0, "U": 0.01}, "lowest_empty_state_shares": {"O": 0.08, "Si": 0.0, "Hf": 0.0, "Te": 0.0, "U": 0.91}, "threshold_shift_V": -0.67, "largest_force_left_eV_per_angstrom": 0.263, "dopants": {"Te": {"effective_coordination_number": 3.33, "oxygen_bond_angstrom": 1.913, "share_of_its_oxygens_on_Si": 0.14, "share_of_its_oxygens_on_Hf": 0.43}, "U": {"effective_coordination_number": 4.3, "oxygen_bond_angstrom": 1.998, "share_of_its_oxygens_on_Si": 0.14, "share_of_its_oxygens_on_Hf": 0.59}}, "Si_O_Si_bridges": 44, "oxygens_on_one_Si": 8, "O_O_bonds": 0}, "structure_from_the_learned_potentials": {"cell_angstrom": [10.5, 10.5, 31.0], "elements": "O O Si Si Si O O O Si O O Si O O Si O Si O Si Si O O O O O Si O Si O O O O Si O Si Si O O Si O O O O Si O O O O O O Si O O Si O O O O O O Si O Si O Si Si O O O Si Si O O O O O O O Hf O O Hf O Hf O Hf Hf O Hf O Hf Hf O O Hf O O O Hf O O O O O O Hf O O Hf O O Hf O O Hf O Hf O Hf O Hf Hf Hf O Hf O Hf O O O Hf O O O O O O O O O Hf O O Hf O O O O O O Te O O U O O O U O O O O U U O U O O Te O O U O O", "tags": "111000111001100110111010000111100000001000100111101011110011111010111000221111211121221112211211222122211221112111112111122122111212121122111112111111111111111111111111111111", "positions_angstrom": [[4.659, 8.758, 10.541], [9.634, 0.405, 10.995], [0.646, 6.118, 11.269], [5.177, 0.056, 7.078], [10.236, 8.836, 7.464], [8.065, 0.122, 8.777], [4.74, 0.536, 13.622], [3.486, 0.462, 10.43], [6.058, 10.44, 12.845], [1.141, 4.42, 7.857], [4.697, 5.555, 5.897], [3.958, 4.346, 13.75], [7.389, 0.482, 13.559], [2.021, 5.082, 5.493], [1.091, 3.98, 6.291], [1.44, 6.782, 12.488], [4.667, 8.078, 12.004], [6.965, 6.523, 7.041], [8.988, 9.896, 9.917], [4.669, 4.098, 9.451], [1.18, 6.314, 9.745], [5.476, 10.496, 8.641], [7.944, 6.7, 9.4], [4.266, 1.364, 6.679], [8.49, 2.088, 7.048], [3.159, 6.142, 6.023], [2.283, 10.496, 5.707], [4.958, 10.308, 10.162], [0.649, 4.527, 11.61], [1.874, 2.544, 10.377], [4.682, 6.515, 11.69], [9.384, 10.019, 6.668], [2.674, 8.983, 6.221], [4.204, 9.258, 6.798], [2.622, 1.268, 6.691], [8.585, 3.684, 6.704], [8.774, 4.814, 7.885], [2.877, 6.382, 7.61], [2.918, 1.67, 9.536], [6.706, 0.15, 6.472], [2.934, 7.616, 5.339], [1.292, 8.655, 7.053], [0.714, 2.267, 12.596], [8.154, 0.487, 7.199], [1.854, 2.555, 6.113], [8.151, 8.776, 10.802], [3.237, 4.84, 9.615], [1.218, 5.869, 17.533], [5.642, 4.284, 10.722], [9.471, 7.399, 7.271], [8.14, 1.128, 14.87], [7.084, 4.106, 6.114], [1.81, 2.687, 17.113], [1.692, 3.302, 11.788], [5.994, 0.406, 11.278], [5.551, 9.627, 15.887], [10.009, 3.853, 5.858], [5.543, 4.683, 8.261], [3.322, 5.799, 14.073], [9.671, 6.693, 11.383], [8.22, 7.147, 10.9], [5.498, 4.616, 13.245], [2.428, 7.08, 13.722], [2.164, 1.002, 8.251], [5.837, 5.397, 11.875], [2.068, 5.464, 8.674], [1.133, 3.944, 14.628], [4.232, 2.563, 9.182], [5.847, 2.008, 17.194], [8.352, 6.4, 7.903], [6.032, 5.204, 6.787], [10.206, 9.215, 9.044], [9.354, 3.404, 24.016], [1.848, 10.265, 23.397], [2.088, 1.93, 21.863], [4.817, 6.852, 20.055], [3.648, 1.445, 18.532], [3.36, 0.856, 16.124], [3.29, 8.665, 23.846], [10.029, 6.678, 20.212], [7.636, 4.488, 22.032], [3.549, 8.608, 19.949], [9.932, 8.749, 25.661], [5.862, 3.697, 22.763], [1.878, 1.67, 25.322], [3.059, 1.628, 23.659], [8.585, 5.176, 20.378], [8.546, 4.976, 13.92], [8.557, 1.772, 20.243], [4.108, 3.447, 23.812], [8.665, 1.486, 23.812], [3.523, 2.014, 20.418], [2.292, 6.862, 19.835], [6.789, 4.821, 24.557], [5.926, 0.061, 22.701], [7.503, 1.104, 21.719], [9.744, 7.099, 23.775], [7.191, 7.812, 25.587], [5.916, 6.685, 24.636], [4.68, 1.526, 22.009], [9.859, 10.24, 23.521], [1.483, 3.621, 23.523], [1.959, 8.716, 25.476], [7.399, 6.962, 23.172], [7.907, 0.28, 16.199], [0.605, 6.991, 25.236], [1.702, 6.88, 23.537], [0.406, 8.75, 21.368], [3.64, 5.215, 19.9], [4.681, 3.709, 20.813], [1.871, 5.096, 25.545], [3.994, 2.867, 16.917], [9.673, 0.064, 20.176], [7.481, 3.478, 19.581], [0.803, 0.198, 21.502], [3.025, 8.116, 21.933], [8.698, 5.308, 23.777], [10.021, 1.971, 21.85], [0.847, 3.622, 21.501], [9.618, 7.318, 16.182], [1.168, 6.896, 21.506], [3.002, 5.241, 23.837], [0.49, 3.453, 25.217], [5.372, 9.304, 21.094], [8.361, 8.608, 24.182], [9.874, 1.488, 25.504], [0.978, 7.752, 16.962], [10.069, 3.78, 19.777], [2.309, 8.89, 18.16], [7.358, 10.402, 24.18], [0.718, 4.069, 18.033], [9.895, 5.279, 25.557], [2.409, 5.152, 21.785], [5.375, 8.456, 23.399], [8.057, 8.898, 21.7], [5.033, 5.777, 22.747], [3.92, 6.832, 24.897], [4.286, 0.089, 24.084], [10.208, 9.126, 13.177], [8.481, 5.598, 18.194], [5.984, 7.419, 21.619], [6.75, 2.257, 23.756], [10.136, 8.559, 18.487], [0.666, 10.338, 25.11], [5.88, 8.805, 12.836], [4.847, 9.344, 18.5], [1.061, 1.357, 19.375], [4.004, 3.432, 15.037], [3.373, 8.258, 12.99], [2.094, 0.233, 13.741], [7.94, 6.862, 16.87], [3.944, 4.438, 18.089], [7.187, 6.293, 11.817], [9.846, 3.85, 14.428], [9.699, 1.307, 14.419], [7.842, 2.707, 15.148], [7.222, 0.394, 19.126], [8.999, 8.565, 20.033], [1.807, 7.651, 15.086], [10.139, 5.156, 22.067], [3.085, 3.668, 12.506], [7.556, 8.328, 18.014], [1.779, 0.5, 17.804], [6.3, 10.254, 17.543], [8.916, 2.07, 18.028], [0.275, 0.285, 12.809], [2.107, 3.67, 19.803], [9.76, 4.023, 16.548], [3.588, 10.033, 14.804], [6.483, 4.559, 16.757], [7.474, 6.843, 20.365], [7.646, 3.313, 17.398], [2.684, 10.385, 20.525], [0.889, 10.016, 16.43]]}, "structure_after_r2SCAN": {"cell_angstrom": [10.5, 10.5, 31.0], "elements": "O O Si Si Si O O O Si O O Si O O Si O Si O Si Si O O O O O Si O Si O O O O Si O Si Si O O Si O O O O Si O O O O O O Si O O Si O O O O O O Si O Si O Si Si O O O Si Si O O O O O O O Hf O O Hf O Hf O Hf Hf O Hf O Hf Hf O O Hf O O O Hf O O O O O O Hf O O Hf O O Hf O O Hf O Hf O Hf O Hf Hf Hf O Hf O Hf O O O Hf O O O O O O O O O Hf O O Hf O O O O O O Te O O U O O O U O O O O U U O U O O Te O O U O O", "tags": "111000111001100110111010000111100000001000100111101011110011111010111000221111211121221112211211222122211221112111112111122122111212121122111112111111111111111111111111111111", "positions_angstrom": [[4.643, 8.663, 10.477], [9.656, 0.461, 10.956], [0.643, 6.088, 11.213], [5.177, 0.056, 7.078], [10.236, 8.836, 7.464], [8.065, 0.122, 8.777], [4.767, 0.454, 13.602], [3.488, 0.361, 10.401], [6.045, 10.305, 12.81], [1.141, 4.42, 7.857], [4.697, 5.555, 5.897], [3.948, 4.398, 13.735], [7.413, 0.241, 13.498], [2.021, 5.082, 5.493], [1.091, 3.98, 6.291], [1.417, 6.582, 12.509], [4.579, 7.991, 11.952], [6.965, 6.523, 7.041], [8.995, 9.906, 9.921], [4.672, 4.074, 9.453], [1.224, 6.389, 9.714], [5.476, 10.496, 8.641], [7.924, 6.734, 9.383], [4.266, 1.364, 6.679], [8.49, 2.088, 7.048], [3.159, 6.142, 6.023], [2.283, 10.496, 5.707], [4.959, 10.214, 10.143], [0.652, 4.476, 11.323], [1.875, 2.333, 10.532], [4.639, 6.432, 11.63], [9.384, 10.019, 6.668], [2.674, 8.983, 6.221], [4.204, 9.258, 6.798], [2.622, 1.268, 6.691], [8.585, 3.684, 6.704], [8.774, 4.814, 7.885], [2.877, 6.382, 7.61], [2.928, 1.609, 9.567], [6.706, 0.15, 6.472], [2.934, 7.616, 5.339], [1.292, 8.655, 7.053], [0.693, 2.423, 12.739], [8.154, 0.487, 7.199], [1.854, 2.555, 6.113], [8.177, 8.788, 10.817], [3.216, 4.782, 9.593], [1.063, 5.813, 17.54], [5.659, 4.244, 10.712], [9.471, 7.399, 7.271], [8.227, 0.809, 14.793], [7.084, 4.106, 6.114], [1.977, 2.781, 16.889], [1.669, 3.333, 11.793], [5.991, 0.301, 11.253], [5.453, 9.495, 15.778], [10.009, 3.853, 5.858], [5.543, 4.683, 8.261], [3.362, 5.859, 14.117], [9.672, 6.671, 11.327], [8.22, 7.154, 10.892], [5.5, 4.633, 13.241], [2.359, 7.056, 13.722], [2.164, 1.002, 8.251], [5.845, 5.375, 11.857], [2.068, 5.464, 8.674], [1.03, 4.241, 14.662], [4.219, 2.531, 9.215], [5.805, 1.834, 17.231], [8.352, 6.4, 7.903], [6.032, 5.204, 6.787], [10.206, 9.215, 9.044], [9.147, 3.484, 23.949], [1.642, 10.345, 23.33], [1.9, 1.962, 21.757], [4.622, 6.986, 20.012], [3.568, 1.61, 18.544], [3.454, 0.82, 16.11], [3.084, 8.745, 23.779], [9.807, 6.729, 20.119], [7.44, 4.569, 21.946], [3.361, 8.712, 19.881], [9.726, 8.828, 25.594], [5.692, 3.826, 22.766], [1.672, 1.75, 25.255], [2.853, 1.708, 23.592], [8.387, 5.172, 20.27], [8.576, 4.471, 13.53], [8.389, 1.687, 20.151], [3.901, 3.527, 23.745], [8.459, 1.566, 23.745], [3.425, 2.222, 20.398], [2.086, 6.987, 19.778], [6.583, 4.901, 24.49], [5.729, 0.14, 22.65], [7.293, 1.158, 21.637], [9.538, 7.178, 23.708], [6.985, 7.891, 25.52], [5.709, 6.765, 24.569], [4.474, 1.594, 21.968], [9.652, 10.32, 23.454], [1.277, 3.7, 23.456], [1.753, 8.796, 25.409], [7.199, 7.035, 23.115], [7.929, -0.091, 16.089], [0.399, 7.071, 25.169], [1.496, 6.96, 23.47], [0.041, 8.754, 21.422], [3.444, 5.359, 19.856], [4.523, 3.88, 20.812], [1.665, 5.176, 25.478], [4.039, 2.992, 16.879], [9.648, 0.091, 20.087], [7.335, 3.432, 19.505], [0.569, 0.189, 21.521], [2.71, 8.335, 21.835], [8.492, 5.388, 23.71], [9.833, 2.005, 21.75], [0.641, 3.677, 21.435], [9.493, 7.223, 16.117], [0.927, 6.966, 21.443], [2.796, 5.321, 23.77], [0.284, 3.533, 25.15], [5.067, 9.409, 21.035], [8.155, 8.688, 24.115], [9.668, 1.568, 25.437], [0.864, 7.68, 16.965], [9.927, 3.858, 19.689], [2.31, 8.842, 17.942], [7.152, 10.481, 24.113], [0.725, 3.898, 17.972], [9.688, 5.359, 25.49], [2.201, 5.24, 21.7], [5.169, 8.536, 23.332], [7.706, 8.964, 21.597], [4.84, 5.902, 22.69], [3.714, 6.912, 24.83], [4.08, 0.169, 24.017], [10.698, 9.049, 12.631], [8.177, 5.509, 18.017], [5.847, 7.545, 21.551], [6.554, 2.329, 23.691], [9.993, 8.549, 18.416], [0.46, 10.418, 25.043], [5.801, 8.683, 12.796], [4.756, 9.56, 18.435], [0.531, 1.701, 18.608], [3.978, 3.417, 14.965], [3.27, 8.209, 12.902], [2.137, 0.286, 13.686], [7.786, 6.777, 16.668], [3.845, 4.542, 18.093], [7.174, 6.306, 11.798], [9.853, 3.578, 14.461], [9.767, 0.93, 14.28], [7.933, 2.386, 15.125], [7.29, -0.017, 19.195], [8.783, 8.592, 19.932], [1.693, 7.633, 15.061], [9.936, 5.218, 21.99], [3.045, 3.786, 12.478], [7.369, 8.181, 17.863], [1.808, 0.529, 17.743], [6.324, 10.146, 17.473], [8.499, 1.84, 17.946], [0.514, 0.314, 12.597], [1.978, 3.688, 19.773], [9.675, 3.802, 16.576], [3.694, 9.974, 14.856], [6.171, 4.318, 16.563], [7.298, 6.88, 20.248], [7.476, 3.248, 17.307], [2.183, 10.484, 20.14], [0.69, 10.154, 16.514]]}, "run_times": ["melt and quench of 2 cells with the learned potential PET-MAD, 64 runs (174 atoms): 2,227 to 6,177 s each on 4 vCPUs (AMD EPYC, Intel Xeon).", "r²SCAN relaxation, 127 runs (174 atoms): 573 to 6,241 s each on 16 vCPUs (AMD EPYC, Intel Xeon).", "HSE06 single point, 4 runs (174 atoms): 844 to 1,177 s each on 16 vCPUs (AMD EPYC)."]}